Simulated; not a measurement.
{"formula": "Rb2CeCuF8", "space_group": "P-1", "property": "effective masses", "method": {"name": "r²SCAN without spin–orbit coupling or phonons, as the bare bands' conductivity masses, averaged over each edge's carriers at 300 K", "program": "The DFT code and BoltzTraP2 26.3.1"}, "notes": ["A carrier's mass is the harmonic mean over directions.", "The distance to the next band is the least at one k-point, among the states within 0.1 eV of the edge.", "A density-of-states mass is that of one band with both spins which would hold as many carriers.", "The moments are held in their order, which a real crystal may have lost at 300 K. Another order, even of nearly the same energy, can halve or double a heavy mass.", "Values are capped at 50 mₑ. A heavier mass is only rough, and the interpolation's noise can make it far too light.", "Coordinates of k are in the reciprocal axes of the conventional cell.", "The remaining notes are on the crystal's structure and ground state.", "r²SCAN can choose the wrong magnetic order, or give one to a crystal that really has none."], "caution": "Some of these results are doubtful; see the notes after them.", "values": {"electron_mass_mₑ": 19, "electron_masses_by_direction_mₑ": {"along a": 6.5, "at 7° from the normal to the ab plane": "over 50", "normal to the ac plane": "over 50"}, "electron_density_of_states_mass_mₑ": 16, "effective_density_of_conduction_states_at_300_K_per_cm3": 1.7e+21, "conduction_bottom_at": "zone-boundary point k = (0.5, 0.5, 0)", "distance_to_the_next_conduction_band_of_its_spin_eV": 0.04, "distance_to_the_conduction_bottom_of_the_other_spin_eV": 0.02, "hole_mass_mₑ": 21, "hole_masses_by_direction_mₑ": {"at 15° from a": 11, "at 15° from [1−1−1]": 34, "at 8° from [11−1]": 42}, "hole_density_of_states_mass_mₑ": 10, "effective_density_of_valence_states_at_300_K_per_cm3": 8.3e+20, "valence_top_at": "zone-boundary point k = (0.5, 0.5, 0.5)", "distance_to_the_next_valence_band_of_its_spin_eV": 0.07, "distance_to_the_valence_top_of_the_other_spin_eV": 0.03}, "structure": {"cell": {"a": 4.046, "b": 6.977, "c": 7.759, "alpha": 78.5, "beta": 67.99, "gamma": 78.97}, "sites": [["Rb", "2i", 0.4831, 0.4443, 0.2697], ["Ce", "1a", 0, 0, 0], ["Cu", "1b", 0, 0, 0.5], ["F", "2i", -0.2235, 0.0075, 0.3159], ["F", "2i", -0.0302, 0.3116, 0.9036], ["F", "2i", 0.1242, 0.7316, 0.5017], ["F", "2i", 0.6106, 0.8707, 0.8989]], "relaxed_in": "r²SCAN", "starting_structure": "a calculated one from the Alexandria database"}, "ground_state": {"method": "r²SCAN", "program": "dft", "energy_above_hull_meV_per_atom": 51, "magnetic_order": "ferromagnetic", "kind_of_order_is_decided_in_this_method": false}, "notes_on_the_results": {"notes": ["The conduction band comes within 0.02 eV of its bottom at the zone-boundary point k = (0.5, 0.5, 0.5) too.", "Electrons, whose edge lies at the zone-boundary point k = (0.5, 0.5, 0): 6.48 mₑ along a, 3700 at 7° from the normal to the ab plane and over 68000 normal to the ac plane, with a harmonic mean of 19.4. Their band comes within 0.02 eV of that edge at the zone-boundary point k = (0.5, 0.5, 0.5), where the gap counts as direct. Their density-of-states mass, that of one band with both spins which would hold as many carriers as all their valleys do, is 16.5 mₑ. At the edge's own wavevector, the next band of its spin lies 0.11 eV higher. Among the states within 0.1 eV of the edge, that vertical distance falls to about 0.04 eV. The other spin's edge lies about 0.02 eV higher.", "The gap of these bands, 1.08 eV, is well under HSE06's, 3.14, but HSE06 can overstate the gaps of such compounds, so either may be the nearer.", "The conduction band may be cerium's 4f, which r²SCAN misplaces.", "The remaining notes are on the crystal's structure and ground state.", "The crystal's relaxation moved far from the starting structure.", "The magnetic order is undecided, since the lowest states are too close to rank with confidence.", "Without a U, the gap in r²SCAN of a compound with moments on an open d shell can be several times too narrow."], "on_the_method": {"known_error": "We have no test on magnets or on bands as narrow as its electrons' and holes', whose masses depend strongly on the functional, and whose real carriers often hop as small polarons."}}, "run_times": {"this_property": ["r²SCAN single point with band energies, 4 runs (12 atoms, 216 k-points, spin-polarised): from 28 s (bands at 86 k-points) to 57 s (bands at 320 k-points) on 16 vCPUs (Intel Xeon), summing to 2.9 min.", "BoltzTraP2, band interpolation and Boltzmann transport (12 atoms, 16 bands, 192 irreducible k-points): 12 s on 4 vCPUs (Intel Xeon).", "Together these used 47 vCPU-minutes."]}}